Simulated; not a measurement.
{"formula": "Ba3Y2WO9", "space_group": "Immm", "property": "large polarons", "method": {"name": "r²SCAN, by Fröhlich's model and Feynman's solution of it, from the band masses, the Born charges and the vibrations at Γ", "program": "dft", "known_error": "In our tests on six simple semiconductors and halides, the electrons' coupling lay within 20% of the value that follows from measurements in five (listed by Devreese, arXiv:cond-mat/0004497) and was half of it in CuCl (whose measured phonon we took from memory), and holes, edges of d or f bands and compounds of Pb, Bi or Po weren't tested."}, "notes": ["The values leave out spin–orbit coupling.", "The remaining notes are on the crystal's structure and ground state.", "The gap in r²SCAN is typically 20 to 30% too narrow, by our tests."], "structure": {"cell": {"a": 6.032, "b": 8.546, "c": 18.089}, "sites": [["Ba", "4g", 0, 0.2364, 0], ["Ba", "8l", 0, 0.2596, 0.3387], ["Y", "2b", 0, 0.5, 0.5], ["Y", "2c", 0.5, 0.5, 0], ["Y", "4i", 0, 0, 0.172], ["W", "4j", 0.5, 0, 0.3348], ["O", "4h", 0, 0.2464, 0.5], ["O", "8l", 0, 0.2731, 0.1695], ["O", "8m", 0.2497, 0, 0.0897], ["O", "8m", 0.2705, 0, 0.2608], ["O", "8m", 0.2749, 0, 0.4106]], "relaxed_in": "r²SCAN", "starting_structure": "a calculated one from the Materials Project"}, "values": {"electron_frohlich_coupling": null, "electron_polaron_binding_meV": null, "electron_polaron_mass_m_e": null, "hole_frohlich_coupling": null, "hole_polaron_binding_meV": null, "hole_polaron_mass_m_e": null, "mean_longitudinal_polar_phonon_meV": null}, "ground_state": {"method": "r²SCAN", "program": "dft", "energy_above_hull_meV_per_atom": 13, "magnetic_order": "none"}, "notes_on_the_results": {"notes": ["A vibration at Γ is imaginary, at 116i cm⁻¹, so the crystal would distort. That vibration's kinetic energy is 99% O. The model can't be solved with that vibration. ε∞, which doesn't depend on the vibrations, is 4.31.", "The remaining notes are on the crystal's structure and ground state.", "The crystal lies 13 meV per atom above another structure of this formula, one built by analogy with a form of Ba₃Lu₂MoO₉, in space group P-3m1."]}, "run_times": {"this_property": ["r²SCAN DFPT Γ-point phonons, permittivity and Born charges with their ground state (30 atoms, 48 k-points, further k-points of its own for the field's response): 8 s on one H100 GPU.", "r²SCAN single point with band energies, 5 runs (30 atoms, 24 k-points): from 15 s (bands at 5 k-points) to 77 s (bands at 56 k-points) on 4 vCPUs, summing to 3.5 min.", "r²SCAN single point with band energies, 2 runs (30 atoms, 24 k-points): 6 s (bands at 12 k-points) and 7 s (bands at 1 k-point) on 16 vCPUs (AMD EPYC).", "Together these used 18 vCPU-minutes and 8 s of an H100."]}}